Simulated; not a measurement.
{"formula": "Sr2Pd3SnGe4", "space_group": "P-4m2", "property": "electric field gradients and quadrupole couplings", "method": {"name": "r²SCAN", "program": "our DFT code", "known_error": "In our tests on 74 crystals, 83 quadrupole couplings of various elements lay typically 10% from the measured ones, and within 25% four times in five, though small ones can be far off."}, "notes": ["The gradients are for atoms at rest. Vzz is the tensor's principal value of largest size. A coupling is the size of eQVzz/h, for the isotope's tabulated quadrupole moment Q (Stone, IAEA, INDC(NDS)-0833, 2021). A site's number counts its element's sites in the structure's order.", "Spin–orbit coupling is left out, which can move the gradients at and beside Sn. In our tests it moved some heavy elements' by next to nothing, and Bi's in Bi₂Se₃ by over half."], "caution": "Some of these results are doubtful; see the notes after them.", "values": {"sites": {"Sr": {"Vzz_1e21_V_per_m2": 3.1, "asymmetry": 0.51, "isotope": "87Sr", "quadrupole_coupling_size_MHz": 22.8, "highest_NQR_line_MHz": 3.72}, "Pd1": {"Vzz_1e21_V_per_m2": -3.67, "asymmetry": 0.0, "isotope": "105Pd", "quadrupole_coupling_size_MHz": 58.5, "highest_NQR_line_MHz": 17.5}, "Pd2": {"Vzz_1e21_V_per_m2": -1.73, "asymmetry": 0.79, "isotope": "105Pd", "quadrupole_coupling_size_MHz": 27.7, "highest_NQR_line_MHz": 7.58}, "Sn": {"Vzz_1e21_V_per_m2": -9.84, "asymmetry": 0.0}, "Ge1": {"Vzz_1e21_V_per_m2": -9.41, "asymmetry": 0.0, "Vzz_axis": "along c", "isotope": "73Ge", "quadrupole_coupling_size_MHz": 44.6, "highest_NQR_line_MHz": 7.43}, "Ge2": {"Vzz_1e21_V_per_m2": -8.01, "asymmetry": 0.0, "Vzz_axis": "along c", "isotope": "73Ge", "quadrupole_coupling_size_MHz": 38.0, "highest_NQR_line_MHz": 6.33}, "Ge3": {"Vzz_1e21_V_per_m2": 5.44, "asymmetry": 0.55, "Vzz_axis": "at right angles to c", "isotope": "73Ge", "quadrupole_coupling_size_MHz": 25.8, "highest_NQR_line_MHz": 4.19}}}, "structure": {"cell": {"a": 4.363, "c": 10.937}, "sites": [["Sr", "2g", 0, 0.5, 0.262], ["Pd", "1a", 0, 0, 0], ["Pd", "2g", 0, 0.5, 0.6207], ["Sn", "1b", 0.5, 0.5, 0], ["Ge", "1c", 0.5, 0.5, 0.5], ["Ge", "1d", 0, 0, 0.5], ["Ge", "2g", 0, 0.5, 0.8478]], "relaxed_in": "r²SCAN", "starting_structure": "a calculated one from the Alexandria database"}, "ground_state": {"method": "r²SCAN", "program": "our DFT code", "energy_above_hull_meV_per_atom": 40, "magnetic_order": "none"}, "notes_on_the_results": {"notes": ["By Löwdin's projections, Ge1's p orbital along the axis of Vzz holds 1.06 electrons, and the two across it 0.85 each on average; Ge2's p orbital along the axis of Vzz holds 1.05 electrons, and the two across it 0.86 each on average; Ge3's p orbital along the axis of Vzz holds 0.88 electrons, and the two across it 1.01 each on average. These counts move charge from anions to cations, so they compare only between sites with like neighbours, and to about 0.03 electron. In our tests such counts followed large changes of a gradient, but not always those of about 10%.", "The gradient at Pd1 and Pd2 is what is left of large parts that cancel. In our repeats of gradients over 0.3 × 10²¹ V/m² that passed our other checks, our DFT code's and VASP's sizes differed by over a quarter at 3 of 36 sites of Pd and 12 of 55 of Pt.", "At Sr, Pd1, Pd2 and Sn, a coarser mesh of k-points may change the gradient by up to a quarter, or by 0.04 × 10²¹ V/m² where it is small."]}, "run_times": {"this_property": ["Our DFT code, r²SCAN single point with electric field gradients, 2 runs (10 atoms): 16 s (968 k-points) and 29 s (1,960 k-points) on 16 vCPUs (AMD EPYC).", "Our DFT code, r²SCAN single point (10 atoms, 432 k-points): 53 s on 4 vCPUs (Intel Xeon).", "Together these used 16 vCPU-minutes."]}}